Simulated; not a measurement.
{"series": "Sharp joins with Lu-terminated Al2Lu(111)", "what_changes": "the other conductor, and with it the match of the lattices", "about": "These values are gathered from the members' own records, and the series may have further members that aren't given here. A pair of members is compared in the methods that have both. The methods disagree on it if two put it in opposite orders, each by more than any stated margin, and it's otherwise too close to tell if one is within that margin. Signs are counted likewise. A percentage is null where the mean size is within the margin. Agreement between methods doesn't show that they're right.", "quantities": [{"quantity": "the specific resistance at 300 K, in fΩ m²", "methods_and_checks": ["Landauer transmission at zero bias between perfect leads, by plane-wave DFT, with every method on one structure. The value is 1/G − (1/G₁ + 1/G₂)/2, where G₁ and G₂ are the ballistic conductances of the two leads alone. This method missed its lab check. On sharp joins of 27 pairs of elemental metals, the main method differed from the resistances measured in cold, mostly sputtered multilayers by a factor of 1.8 on average, with 16 too high, and several off by over threefold. A magnet counted by a quarter of the sum of its two spins' resistances. Without the 4 pairs that mix most in those samples the mean factor was 1.6. Where two pairs' measurements differ by over 75%, it ordered them rightly 83% of the time. Through a layer of h-BN it was many orders of magnitude under the one measurement, whose transferred sheet may not have been in clean contact. We found no usable measurement for a conducting liner, a residue or a compound's join."], "members": [{"member": "Cu(111)", "note": "13:3 cells of Cu:Al2Lu, with their closest rows 16° apart and strains of up to 1.7%. Other forms, in r²SCAN: 1.35 (0.01 J/m² higher).", "r²SCAN": 1.36, "PBEsol": 1.32, "LAK": 1.39}, {"member": "Mo(110)", "note": "14:4 cells of Mo:Al2Lu, with their closest rows 0° apart and strains of up to 2.9%. Other forms, in r²SCAN: 2 (0.02 J/m² higher).", "r²SCAN": 2.19, "PBEsol": 2.08, "LAK": 2.28}, {"member": "Ru(0001)", "note": "4:1 cells of Ru:Al2Lu, with their closest rows 0° apart and strains of up to 0.4%. In LAK: a crystal's potential in the slab strays from its bulk's by over 0.15 eV somewhere, so the slab may be too short. Other forms, in r²SCAN: 2.39 (0.01 J/m² higher).", "r²SCAN": 2.65, "PBEsol": 2.56, "LAK": 2.66}], "agreement": {"margin": 0.02, "all methods": {"on_each_member's_sign": {"agree": 3, "disagree": 0}, "on_each_pair's_order": {"agree": 3, "disagree": 0}}, "PBEsol against r²SCAN": {"on_each_member's_sign": {"agree": 3, "disagree": 0}, "on_each_pair's_order": {"agree": 3, "disagree": 0}, "mean_difference": -0.08, "mean_absolute_difference_as_percent_of_the_mean_size": 3.9, "mean_absolute_difference_in_changes_between_members_as_percent_of_their_mean_size": 5.4}, "LAK against r²SCAN": {"on_each_member's_sign": {"agree": 3, "disagree": 0}, "on_each_pair's_order": {"agree": 3, "disagree": 0}, "mean_difference": 0.0433, "mean_absolute_difference_as_percent_of_the_mean_size": 2.1, "mean_absolute_difference_in_changes_between_members_as_percent_of_their_mean_size": 6.2}}}, {"quantity": "the work of adhesion (the least, where several interfaces were parted), in J/m²", "methods_and_checks": ["Plane-wave DFT, at 0 K, with the other methods as single points. Works of adhesion missed our lab check, on 12 similar pairs, nearly all with Cu. Clean cells at 0 K differed from the measurements, most of which were made hot, by 99% of their size on average (10 too high)."], "members": [{"member": "Cu(111)", "note": "13:3 cells of Cu:Al2Lu, with their closest rows 16° apart and strains of up to 1.7%.", "r²SCAN": 2.79, "PBEsol": 2.88, "RPBE": 2.2}, {"member": "Mo(110)", "note": "14:4 cells of Mo:Al2Lu, with their closest rows 0° apart and strains of up to 2.9%.", "r²SCAN": 2.95, "PBEsol": 3.14, "RPBE": 2.48}, {"member": "Ru(0001)", "note": "4:1 cells of Ru:Al2Lu, with their closest rows 0° apart and strains of up to 0.4%.", "r²SCAN": 4.26, "PBEsol": 4.36, "RPBE": 3.6}], "agreement": {"margin": 0.05, "all methods": {"on_each_member's_sign": {"agree": 3, "disagree": 0}, "on_each_pair's_order": {"agree": 3, "disagree": 0}}, "PBEsol against r²SCAN": {"on_each_member's_sign": {"agree": 3, "disagree": 0}, "on_each_pair's_order": {"agree": 3, "disagree": 0}, "mean_difference": 0.127, "mean_absolute_difference_as_percent_of_the_mean_size": 3.8, "mean_absolute_difference_in_changes_between_members_as_percent_of_their_mean_size": 6.8}, "RPBE against r²SCAN": {"on_each_member's_sign": {"agree": 3, "disagree": 0}, "on_each_pair's_order": {"agree": 3, "disagree": 0}, "mean_difference": -0.573, "mean_absolute_difference_as_percent_of_the_mean_size": 17.2, "mean_absolute_difference_in_changes_between_members_as_percent_of_their_mean_size": 12.9}}}]}